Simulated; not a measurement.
{"formula": "La6IrS5", "space_group": "C2/m", "property": "optical response and colour of a metal", "method": {"name": "r²SCAN+rVV10", "program": "dft", "known_error": "In our tests on 21 metals, its reflectance near 633 nm missed the measured one by 4 percentage points in the median, but by 19 to 28 in copper, TiN and AuAl₂, and in an earlier test by 38 in VN."}, "notes": ["The spectrum is that of independent particles, without local fields or spin–orbit coupling. The free electrons' damping isn't calculated, but taken as 0.1 eV. The transitions between bands are smeared by 0.1 eV, and their lifetimes, which would smooth peaks and dips, are left out.", "A reflectance is a flat surface's at normal incidence, and the colour is that of its mirror reflection in daylight. They and ε are means over polarisations. The film is free-standing and has that mean ε, and the sunlight is AM1.5G. The sphere is far smaller than the wavelength, and a value for a range is a mean over photon energy. The dip is the lowest clear local minimum from 390 to 750 nm, and its place is only rough.", "r²SCAN+rVV10 misplaces the f levels of La, so the transitions from or to them are unreliable.", "The lowest plasmon is taken as the first energy at which ε₁ rises through zero with an ε₂ under 2, or under 5 if that zero is sharp. The strongest peak of energy loss can lie far higher. Over 8 eV ε₁ often grazes zero, so the plasmon can be many eV wide, and another zero could have counted. Its energy hasn't been tested against measurement."], "values": {"unscreened_plasma_energy_of_free_electrons_eV": 2.0, "least_unscreened_plasma_energy_over_polarisations_eV": 1.88, "polarisation_of_plasmon_and_onset": "in the direction in which the crystal conducts best", "lowest_plasmon_eV": 11.97, "interband_onset_eV": null, "reflectance_percent": {"450 nm": 29, "550 nm": 14, "633 nm": 27, "650 nm": 32}, "permittivity_at_633_nm": {"ε1": -0.18, "ε2": 3.3}, "dip_in_reflectance": {"wavelength_nm": 560, "reflectance_percent": 14}, "interband_ε2": {"0.5 eV": 49, "0.75 eV": 36, "1 eV": 27, "1.25 eV": 15, "1.5 eV": 9.4, "2 eV": 3.1, "3 eV": 7.6, "5 eV": 5.5}, "plasmonic_quality_−ε1/ε2_at_633_nm": 0.06, "colour_CIELAB": {"L*": 48, "a*": 17, "b*": -18, "C*": 25}, "sunlight_absorbed_by_an_opaque_piece_percent": 56, "daylight_through_a_10_nm_film_percent": 73, "width_of_hyperbolic_range_eV": 0.0, "absorption_of_a_small_sphere_in_water_um2_per_um3": {"400 to 700 nm": 18, "700 to 1350 nm": 14}, "mean_interband_ε2_from_800_to_2500_nm": 26}, "structure": {"cell": {"a": 7.247, "b": 12.508, "c": 7.22, "beta": 109.54}, "sites": [["La", "4i", 0.2457, 0, 0.7523], ["La", "8j", 0.2451, 0.1636, 0.2457], ["Ir", "2a", 0, 0, 0], ["S", "2d", 0, 0.5, 0.5], ["S", "4g", 0, 0.3336, 0], ["S", "4h", 0, 0.1705, 0.5]], "relaxed_in": "r²SCAN+rVV10", "starting_structure": "a calculated one from the Alexandria database"}, "ground_state": {"method": "r²SCAN+rVV10", "program": "dft", "energy_above_hull_meV_per_atom": 10, "magnetic_order": "none"}, "notes_on_the_results": {"notes": ["The free electrons' plasma energy is 2.00 eV (2.2 at 20° from a, 1.9 at 39° from c and 1.9 along b). The plasmon is given for light polarised in the direction in which the crystal conducts best. That polarisation's ε₁ first rises through zero at 0.81 eV, but with an ε₂ of 28 that is too damped to count as a plasmon. The lowest zero that is sharp, or has little loss, is the plasmon at 11.97 eV.", "Up to 8 eV, the mean ε₂ of the transitions between bands has local peaks of 8.3 at 3.1 eV, 6.9 at 4.7 eV and 9.4 at 5.9 eV. For light polarised in the direction in which the crystal conducts best, the ε₂ of the transitions between bands is already over 1 at 0.3 eV, the lowest energy that is looked at, so no onset is given. A clear window, in which it stays under 1 just above the plasmon, is looked for only where the plasmon lies under 5 eV.", "At 633 nm, depending on the polarisation, the reflectance runs from 24 to 31%, a contrast of 7 points.", "Between 0.5 and 5 eV, a small sphere of it in water absorbs with its most prominent peak at 1.81 eV, where its cross-section for each volume is 40 μm² per μm³ and ε is −2.2 + 4.3i for the polarisation that absorbs most. The sphere's plasmon needs ε₁ near −3.5 and a small ε₂.", "From 0.46 eV to 0.93 eV, ε₁ is negative for one polarisation and positive for another, and that is the widest of several such stretches. But to count as hyperbolic it has to be larger in size than ε₂ in both, and no such range is 0.05 eV wide. Within that stretch it comes nearest at 0.80 eV, where ε is −16 + 39i along b and 2.6 + 31i at 17° from c."]}, "run_times": {"this_property": ["r²SCAN+rVV10 single point with independent-particle optics (12 atoms, 6×6×6 k-mesh, 219 bands, k·p interpolation between the k-points): 64 s on 16 vCPUs (AMD EPYC)."]}}